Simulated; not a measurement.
{"formula": "PuOsB4", "space_group": "Cmmm", "property": "magnetic ground state among collinear orders", "method": {"name": "r²SCAN", "program": "dft", "known_error": "On compounds of Ce, Yb and the actinides in our tests, it told rightly whether a magnet has a net moment or is an antiferromagnet in 29 of 41, and gave moments to 30 of 43 that have no magnetic order."}, "notes": ["The moments are spins alone, and a site's is that within a sphere whose radius is about 0.4 of its atom's shortest bond.", "The values with spin–orbit coupling rest on a further run, with no atom moved and the spins started along c. All the others leave it out.", "A partly filled 5f shell has several states in r²SCAN, and a calculation can end in one that is up to 0.1 eV per atom above the lowest, with another gap and another ranking of the magnetic orders. In our tests, r²SCAN's volumes for metals with moments on plutonium ran from 6% too small to 10% too large.", "The moments on plutonium are the spins alone, without the orbital moment, which opposes the spin and is usually as large or larger. The real moments on plutonium, and their order, may be quite different, and in many such metals they vanish. With five 5f electrons plutonium's real moment is about 1 μB at most, and with six it is zero, so a larger spin here doesn't mean a larger real moment.", "The fillings of the 5f orbitals in these states weren't compared, so some of the difference between them may not be a coupling of the spins.", "DFT can miss strong correlation in the 5f bands of plutonium, so the real states at the Fermi level may be quite different.", "r²SCAN can give a metal moments that are too large, or that the real one lacks, and can choose the wrong order."], "caution": "Some of these results are doubtful; see the notes after them.", "values": {"magnetic_order": "antiferromagnetic", "kind_of_order_is_decided_in_this_method": true, "net_moment_μB_per_formula_unit": 0.0, "site_moments_μB": {"Pu": [4.29, -4.29]}, "with_spin_orbit": {"sizes_of_spin_moments_μB": {"Pu": 4.04}}, "without_it_on_the_same_k_points": {"sizes_of_spin_moments_μB": {"Pu": 4.29}}, "list_of_orders": [{"order": "the ground state's order (spins opposed in all of the Pu–Pu pairs at 3.55 Å, all at 3.78 Å and all at 3.82 Å)", "energy_meV_per_magnetic_atom": -60}, {"order": "spins opposed in all of the Pu–Pu pairs at 3.55 Å, all at 3.78 Å and half at 3.82 Å", "energy_meV_per_magnetic_atom": -41}, {"order": "spins opposed in all of the Pu–Pu pairs at 3.55 Å, none at 3.78 Å and all at 3.82 Å", "energy_meV_per_magnetic_atom": -13.9}, {"order": "spins opposed in none of the Pu–Pu pairs at 3.55 Å, all at 3.78 Å and all at 3.82 Å", "energy_meV_per_magnetic_atom": -6.1}, {"order": "parallel spins", "energy_meV_per_magnetic_atom": 0}]}, "structure": {"cell": {"a": 7.391, "b": 9.452, "c": 3.545}, "sites": [["Pu", "4i", 0, 0.1993, 0], ["Os", "4g", 0.3148, 0, 0], ["B", "4h", 0.124, 0, 0.5], ["B", "4j", 0, 0.4081, 0.5], ["B", "8q", 0.2207, 0.3421, 0.5]], "relaxed_in": "r²SCAN", "starting_structure": "a calculated one from the Materials Project"}, "ground_state": {"method": "r²SCAN", "program": "dft", "energy_above_hull_meV_per_atom": 0}, "notes_on_the_results": {"notes": ["By their coarse meshes of k-points, the list's energies can be several meV off.", "Spins are opposed in all of the Pu–Pu pairs at 3.55 Å and in all at 3.77 Å.", "This is the lowest state found from 12 collinear starts. The list's distances and energies, per Pu, are from rougher runs with fewer k-points, on the structure relaxed from parallel spins. With the two compared states relaxed and with the full k-points, this state lies 61 meV per Pu below parallel spins. The list leaves out further states, from −3.9 up."]}}